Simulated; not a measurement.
{"formula": "Pt2FeAl", "space_group": "Pmmn", "property": "Bader charges", "method": {"name": "r²SCAN, with Bader's analysis of the density", "program": "our DFT code", "known_error": "In our tests on over 100 crystals, our DFT code's and VASP's mean charges of an element differed by 0.01 e in the median, and by about 0.3 e at most, in perchlorates, where our DFT code's match a calculation with all the electrons."}, "notes": ["A Bader charge is not an oxidation state: in a salt it's usually smaller, and in an alloy it also counts how the atoms share the space.", "Our own script averages the atoms' charges, and gives any maximum of the density on a bond between two like atoms of a non-metal or metalloid to those atoms.", "Electrons between the atoms, as in an electride, count as an atom's unless the density has a maximum there.", "The values leave out spin–orbit coupling.", "The remaining notes are on the crystal's structure and ground state.", "r²SCAN puts the magnetic metals Cr, Fe and Co too low in energy beside many of their compounds, so one that has been made can seem unstable, most of all where that element is among its competing phases.", "r²SCAN can give a metal moments that are too large, or that the real one lacks, and can choose the wrong order."], "structure": {"origin_choice": 2, "cell": {"a": 4.503, "b": 5.54, "c": 4.564}, "sites": [["Pt", "4e", 0.25, 0.4999, 0.2179], ["Fe", "2a", 0.25, 0.25, 0.7186], ["Al", "2b", 0.25, 0.75, 0.7178]], "relaxed_in": "r²SCAN", "starting_structure": "a calculated one from the Alexandria database"}, "values": {"mean_charges_e": {"Pt": -1.45, "Fe": 0.81, "Al": 2.1}, "mean_basin_volumes_Å3": {"Pt": 20.9, "Fe": 10.0, "Al": 5.2}}, "ground_state": {"method": "r²SCAN", "program": "our DFT code", "energy_above_hull_meV_per_atom": 41, "magnetic_order": "antiferromagnetic"}, "run_times": {"this_property": ["Our DFT code, r²SCAN single point with Bader charges (8 atoms, 784 k-points, spin-polarised): 66 s on 16 vCPUs (Intel Xeon)."]}}